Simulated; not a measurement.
{"material": "amorphous Al₇₁Na₂₉ oxide", "family": "silicate glasses and oxynitrides", "design": {"base": "Al", "second": "Na", "second_percent": 29, "third": null, "third_percent": 0, "fourth": null, "fourth_percent": 0, "nitrogen": 0}, "nominal_atomic_percent": {"Al": 32.13, "Na": 13.12, "O": 54.75}, "method": "One cell of this glass, which learned potentials quenched from the melt and DFT then relaxed. One cell's values scatter about the glass's. Springs kept the hot anions from pairing. So fast a quench leaves more disorder than a real glass has, and the composition may really crystallise or unmix. VASP then calculated the cells in r²SCAN+rVV10 at one k-point, without spin. A cell counts as relaxed if no force is over 0.15 eV/Å. A learned potential proposes how the ions follow a strain or a field, and directions in which it slides are pinned. That can leave one cell's modulus a fifth too high. The moduli are Voigt's averages, an upper bound. Neighbours are counted within 1.32 times the cation's usual distance to its three nearest anions, and their means are over the cations. The mean bond length averages each kind of bond's median. The formation energy is from the elements' crystals and molecules, whose runs had their own cutoff and k-meshes, with no correction. The electrons' responses are plain r²SCAN's. The spectrum is of independent electrons on a finer mesh, with the empty bands raised by HSE06's shift. Tauc's line is fitted where α is 30,000 to 200,000 per cm, and no gap is given where it ends well below the cells' lowest transitions. The index is at 633 nm, from ε∞ in a finite field, with that spectrum's dispersion.", "check_against_measurements": {"summary": "Against measurements on dense films and bulk glasses of oxides and oxynitrides, this method's mean error, and its root-mean-square error in a change, were: density 1% low and 5% (45 cases); Young's modulus 18% low and 21% (29 cases); index 1% high and 3% (34 cases); dielectric constant κ 3% low and 37% (76 cases); Tauc gap 13% low and 23% (31 cases, and 1 with no value). Over amorphous materials of all sorts, they were 1% high and 2% for 50 bond lengths, and 1% high and 13% for 53 coordination numbers. No formation energy or thermal conductivity was compared.", "properties": {"density": {"bar": "met", "least_change_taken_as_resolved": "12%"}, "Young's modulus": {"bar": "missed, with an error in a change of 21% (23% among films), against a bar of 11% and 64% for predicting no change", "least_change_taken_as_resolved": "26%"}, "refractive index": {"bar": "missed, with an error in a change of 4.1% among films, against a bar of 3.5% and 19% for predicting no change", "least_change_taken_as_resolved": "7%"}, "dielectric constant κ": {"bar": "missed, with an error in a change of 37% (45% among films), against a bar of 15% and 90% for predicting no change", "least_change_taken_as_resolved": "57%"}, "Tauc gap": {"bar": "missed, with an error in a change of 23%, against a bar of 9% and 39% for predicting no change", "least_change_taken_as_resolved": "26%"}, "mean bond length": {"bar": "missed, with an error in a change of 2.7% among films, against a bar of 2% and 22% for predicting no change", "least_change_taken_as_resolved": "4%"}, "mean coordination number": {"bar": "missed, with an error in a change of 13% (15% among films), against a bar of 10% and 69% for predicting no change", "least_change_taken_as_resolved": "17%"}}}, "atoms_in_the_cell": {"Al": 33, "Na": 13, "O": 56}, "density_g_per_cm3": 2.776, "youngs_modulus_gpa": 111.693, "mean_coordination": 4.63, "mean_bond_length_angstrom": 1.999, "formation_energy_ev_per_atom": -3.008, "static_dielectric_constant": 7.027, "refractive_index": 1.594, "tauc_gap_ev": 5.13, "bulk_modulus_gpa": 81.613, "shear_modulus_gpa": 43.908, "electronic_dielectric_constant": 2.503, "hse06_gap_between_levels_at_gamma_ev": 5.226, "failures": [], "structure_from_the_learned_potential": {"cubic_cell_side_angstrom": 10.768, "positions_angstrom": {"Al": [[6.094, 2.623, 2.238], [7.509, 6.349, 8.195], [1.807, 7.751, 4.76], [0.22, 4.592, 1.747], [9.149, 2.821, 4.824], [0.678, 1.807, 2.89], [7.426, 0.538, 0.148], [4.165, 2.521, 7.242], [4.528, 9.255, 3.168], [0.253, 0.396, 5.676], [3.435, 0.864, 1.559], [9.906, 4.329, 7.355], [1.469, 2.638, 7.166], [10.151, 0.362, 0.192], [6.446, 2.628, 5.492], [5.31, 10.412, 6.116], [1.095, 8.664, 10.142], [7.843, 5.795, 5.163], [9.604, 8.543, 4.512], [4.695, 1.761, 10.226], [1.805, 0.569, 9.401], [2.747, 6.139, 0.592], [10.593, 5.622, 4.55], [8.851, 2.401, 1.461], [4.34, 6.708, 3.352], [2.503, 9.561, 7.073], [8.265, 0.027, 6.444], [8.365, 4.755, 2.383], [9.618, 1.619, 8.484], [4.821, 4.887, 8.981], [8.638, 8.226, 10.45], [7.404, 7.615, 2.617], [5.278, 5.302, 6.261]], "Na": [[4.104, 9.301, 10.345], [1.643, 9.32, 2.233], [9.804, 8.127, 7.622], [4.505, 7.695, 6.419], [7.784, 3.731, 9.907], [2.834, 4.287, 3.996], [10.341, 5.645, 9.875], [5.845, 5.83, 0.698], [2.069, 3.663, 9.935], [6.658, 9.775, 8.509], [3.439, 1.269, 4.662], [7.209, 0.086, 3.675], [2.134, 5.683, 6.933]], "O": [[4.246, 9.663, 7.292], [7.717, 7.908, 8.97], [10.013, 5.536, 2.897], [4.666, 2.174, 1.234], [2.824, 3.074, 6.131], [5.922, 0.516, 10.054], [6.924, 4.008, 1.53], [6.489, 5.349, 9.201], [2.575, 1.66, 8.182], [3.646, 5.868, 2.07], [9.696, 9.912, 5.745], [8.628, 9.98, 0.148], [7.887, 7.294, 0.978], [8.275, 8.84, 3.462], [4.649, 3.031, 8.998], [7.716, 4.028, 5.298], [5.624, 7.875, 2.796], [9.46, 4.079, 0.913], [8.918, 3.141, 8.1], [6.768, 6.325, 6.49], [4.968, 10.286, 4.428], [1.476, 6.027, 4.72], [7.989, 1.529, 5.486], [1.785, 9.668, 8.725], [2.119, 7.977, 6.464], [0.213, 1.29, 9.616], [0.039, 1.567, 7.004], [2.408, 7.803, 0.107], [10.58, 1.557, 4.418], [0.475, 8.554, 3.982], [1.213, 5.299, 0.545], [7.485, 6.006, 3.417], [8.788, 3.122, 3.123], [10.314, 7.911, 9.916], [8.693, 1.697, 10.478], [3.79, 5.297, 10.267], [2.195, 0.958, 2.738], [5.25, 1.342, 6.454], [6.902, 9.77, 6.294], [9.371, 6.833, 5.215], [4.622, 5.841, 4.784], [3.113, 0.928, 10.554], [7.286, 1.323, 1.744], [4.142, 10.066, 1.718], [1.88, 10.65, 5.856], [5.692, 2.466, 3.901], [1.099, 3.461, 2.691], [10.242, 1.285, 1.699], [0.808, 4.096, 7.954], [9.168, 5.823, 7.879], [8.641, 0.228, 8.113], [3.267, 8.121, 3.773], [4.24, 5.74, 7.574], [10.214, 4.169, 5.555], [0.819, 10.113, 0.306], [5.483, 3.652, 6.594]]}}, "structure_relaxed_by_dft": {"cubic_cell_side_angstrom": 10.764, "positions_angstrom": {"Al": [[6.095, 2.629, 2.237], [7.507, 6.353, 8.19], [1.802, 7.752, 4.754], [0.218, 4.598, 1.734], [9.138, 2.822, 4.816], [0.679, 1.813, 2.895], [7.433, 0.536, 0.142], [4.161, 2.515, 7.245], [4.518, 9.245, 3.163], [0.253, 0.405, 5.677], [3.435, 0.867, 1.561], [9.893, 4.327, 7.343], [1.463, 2.633, 7.175], [10.155, 0.363, 0.195], [6.441, 2.629, 5.496], [5.305, 10.403, 6.114], [1.109, 8.658, 10.139], [7.843, 5.794, 5.169], [9.597, 8.551, 4.512], [4.697, 1.755, 10.222], [1.801, 0.565, 9.416], [2.751, 6.124, 0.595], [10.588, 5.623, 4.536], [8.851, 2.407, 1.457], [4.333, 6.698, 3.354], [2.502, 9.555, 7.073], [8.261, 0.031, 6.446], [8.356, 4.764, 2.372], [9.599, 1.626, 8.501], [4.824, 4.88, 8.986], [8.648, 8.216, 10.454], [7.396, 7.609, 2.625], [5.275, 5.296, 6.27]], "Na": [[4.098, 9.291, 10.329], [1.652, 9.323, 2.226], [9.806, 8.127, 7.631], [4.49, 7.676, 6.42], [7.797, 3.748, 9.909], [2.838, 4.28, 3.977], [10.371, 5.627, 9.83], [5.835, 5.835, 0.696], [2.08, 3.653, 9.926], [6.643, 9.758, 8.507], [3.451, 1.283, 4.667], [7.185, 0.089, 3.68], [2.155, 5.638, 6.876]], "O": [[4.247, 9.651, 7.292], [7.724, 7.908, 8.973], [10.006, 5.542, 2.884], [4.676, 2.166, 1.234], [2.818, 3.082, 6.14], [5.923, 0.509, 10.05], [6.92, 4.014, 1.521], [6.488, 5.355, 9.199], [2.573, 1.661, 8.189], [3.626, 5.85, 2.084], [9.691, 9.92, 5.741], [8.639, 9.973, 0.156], [7.883, 7.286, 0.984], [8.256, 8.839, 3.474], [4.65, 3.026, 8.996], [7.708, 4.027, 5.301], [5.617, 7.864, 2.796], [9.454, 4.082, 0.903], [8.906, 3.144, 8.096], [6.764, 6.324, 6.493], [4.956, 10.276, 4.426], [1.475, 6.028, 4.698], [7.983, 1.532, 5.489], [1.795, 9.663, 8.726], [2.12, 7.969, 6.457], [0.212, 1.298, 9.614], [0.031, 1.569, 7.007], [2.42, 7.791, 0.109], [10.573, 1.566, 4.42], [0.472, 8.559, 3.975], [1.214, 5.289, 0.527], [7.482, 6.001, 3.423], [8.78, 3.132, 3.117], [10.322, 7.901, 9.92], [8.694, 1.699, 10.469], [3.803, 5.276, 10.283], [2.196, 0.963, 2.746], [5.241, 1.337, 6.446], [6.9, 9.769, 6.286], [9.369, 6.837, 5.207], [4.612, 5.844, 4.796], [3.114, 0.937, 10.556], [7.289, 1.331, 1.738], [4.125, 10.053, 1.713], [1.881, 10.653, 5.861], [5.693, 2.466, 3.901], [1.088, 3.471, 2.694], [10.245, 1.295, 1.697], [0.798, 4.096, 7.951], [9.164, 5.827, 7.866], [8.635, 0.227, 8.116], [3.263, 8.112, 3.769], [4.237, 5.736, 7.584], [10.2, 4.177, 5.541], [0.839, 10.122, 0.291], [5.478, 3.646, 6.598]]}}, "run_times": ["melt and quench on the learned potential PET-MAD-S 1.6 (with VASP's single points, to correct its pressure), 6 runs (97 to 102 atoms): 6,674 to 14,205 s each on 4 vCPUs (AMD EPYC).", "r²SCAN+rVV10 relaxation in VASP, 6 runs (97 to 102 atoms): 423 to 806 s each on 16 vCPUs (AMD EPYC).", "r²SCAN response to a field in VASP, 4 runs (97 to 102 atoms): 580 to 1,418 s each on 16 vCPUs (AMD EPYC, Intel Xeon).", "r²SCAN+rVV10 force constants in VASP, 4 runs (97 to 102 atoms): 697 to 1,181 s each on 16 vCPUs (AMD EPYC, Intel Xeon).", "r²SCAN+rVV10 elastic constants in VASP, 6 runs (97 to 102 atoms): 1,290 to 1,958 s each on 16 vCPUs (AMD EPYC, Intel Xeon).", "HSE06 levels in VASP, 4 runs (97 to 102 atoms): 115 to 152 s each on 16 vCPUs (AMD EPYC, Intel Xeon).", "r²SCAN optical spectrum in VASP, 4 runs (97 to 102 atoms): 478 to 687 s each on 16 vCPUs (AMD EPYC)."]}